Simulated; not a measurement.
{"formula": "FeCo5Ir6", "space_group": "P2/m", "property": "magnetic ground state among collinear orders", "method": {"name": "r²SCAN", "program": "dft", "known_error": "On metals of V to Ni other than oxides and halides in our tests, it told rightly whether a magnet has a net moment or is an antiferromagnet in 82 of 96, made strong magnets' net moments 14% too large on average, and gave moments to 13 of 22 that have no magnetic order. Its competing phases and elements may have used any of our builds. Put on one zero, their energies agreed within 0.13 meV per atom in nine of ten, but about one magnetic run in fifty ended in another state."}, "notes": ["The moments are spins alone, and a site's is that within a sphere whose radius is about 0.4 of its atom's shortest bond.", "A label such as Co1 counts that element's sites, in the structure's order.", "The values with spin–orbit coupling rest on a further run, with no atom moved and the spins started along c. All the others leave it out.", "r²SCAN puts the magnetic metals Cr, Fe and Co too low in energy beside many of their compounds, so one that has been made can seem unstable, most of all where that element is among its competing phases.", "Plain r²SCAN's moments in the antiferromagnetic metals that we tested were about right where the measured ones are large, but 1 to 2 μB too high where those are about 2 μB or less. Plain r²SCAN also gives moments, small or large, to many metals that have no magnetic order."], "caution": "Some of these results are doubtful; see the notes after them.", "structure": {"cell": {"a": 4.425, "b": 5.394, "c": 6.437, "beta": 94.55}, "sites": [["Fe", "1a", 0, 0, 0], ["Co", "1b", 0, 0.5, 0], ["Co", "2m", 0.3399, 0, 0.6621], ["Co", "2n", 0.3338, 0.5, 0.6696], ["Ir", "2j", 0.5, 0.2503, 0], ["Ir", "4o", 0.166, 0.2507, 0.3339]], "relaxed_in": "r²SCAN", "starting_structure": "a calculated one from the Alexandria database"}, "values": {"magnetic_order": "antiferromagnetic", "kind_of_order_is_decided_in_this_method": true, "net_moment_μB_per_formula_unit": 0.0, "site_moments_μB": {"Fe": [3.11, -3.11], "Co1": [2.01, -2.01], "Co2": [2.03, -2.03], "Co3": [2.07, -2.07], "Ir2": [0.05, -0.05]}, "with_spin_orbit": {"sizes_of_spin_moments_μB": {"Fe": 3.09, "Co": 2.0}}, "without_it_on_the_same_k_points": {"sizes_of_spin_moments_μB": {"Fe": 3.11, "Co": 2.04}}, "list_of_orders": [{"order": "the ground state's order (spins opposed in none of the Co2–Co2 pairs at 2.60 Å, none of the Co1–Co3 pairs at 2.66 Å, none of the Co1–Fe pairs at 2.68 Å and all of the Co1–Co3 pairs at 3.63 Å)", "energy_meV_per_magnetic_atom": -59}, {"order": "spins opposed in none of the Co2–Co2 pairs at 2.60 Å, none of the Co1–Co3 pairs at 2.66 Å, all of the Co1–Fe pairs at 2.68 Å and none of the Co1–Co3 pairs at 3.63 Å", "energy_meV_per_magnetic_atom": -56}, {"order": "spins opposed in none of the Co2–Co2 pairs at 2.60 Å, none of the Co1–Co3 pairs at 2.66 Å, half of the Co1–Fe pairs at 2.68 Å and none of the Co1–Co3 pairs at 3.63 Å", "energy_meV_per_magnetic_atom": -34}, {"order": "spins opposed in all of the Co2–Co2 pairs at 2.60 Å, none of the Co1–Co3 pairs at 2.66 Å, all of the Co1–Fe pairs at 2.68 Å and none of the Co1–Co3 pairs at 3.63 Å", "energy_meV_per_magnetic_atom": -25}, {"order": "Co opposed to Fe (spins opposed in none of the Co2–Co2 pairs at 2.60 Å, none of the Co1–Co3 pairs at 2.66 Å, all of the Co1–Fe pairs at 2.68 Å and none of the Co1–Co3 pairs at 3.63 Å)", "energy_meV_per_magnetic_atom": -7.3}, {"order": "parallel spins", "energy_meV_per_magnetic_atom": 0}]}, "ground_state": {"method": "r²SCAN", "program": "dft", "energy_above_hull_meV_per_atom": 74}, "notes_on_the_results": {"notes": ["By their coarse meshes of k-points, the list's energies can be several meV off.", "Spins are parallel out to 2.74 Å, and opposed in all of the Co1–Co3 pairs at 3.50 Å and in all of the Co2–Fe pairs at 3.50 Å. The spins form alternating (101) layers, 3.5 Å apart.", "This is the lowest state found from 45 collinear starts. The list's distances and energies, per Fe or Co atom, are from rougher runs with fewer k-points, on the structure relaxed from parallel spins. With the two compared states relaxed and with the full k-points, this state lies 83 meV per Fe or Co atom below parallel spins. The list leaves out further states, from −14.7 up."]}}